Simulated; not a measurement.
{"formula": "Mg3Bi2", "space_group": "P-3m1", "property": "the elastic constants, and the bulk, shear and Young's moduli", "method": {"name": "small strains, starting from the crystal as relaxed in BLYP", "program": "our DFT code", "run_in": "BLYP", "as_run": ["Our DFT code strained the relaxed crystal, in BLYP."], "by_quantity": ["elastic constant C₁₁, elastic constant C₁₂, elastic constant C₁₃, elastic constant C₃₃, elastic constant C₄₄, elastic constant C₆₆: BLYP; from a calculation that gave no moduli"], "in_general": "The cell is strained slightly along each independent direction, its atoms are relaxed, and the elastic constants are read from the stresses, in the ground state's own method and magnetic order. The moduli are Hill's means for a dense polycrystal at 0 K. They say how a perfect crystal gives at first, and nothing of when it yields or breaks. Our DFT code, VASP or ABINIT gives the forces and stresses, and our own scripts fit the constants to them. Outside our DFT code they also relax the atoms, and they correct VASP's stress for its cutoff."}, "notes": ["Our DFT code strained the relaxed crystal, in BLYP."], "caution": "Some of these results are doubtful; see the notes after them.", "values": {"bulk_modulus_in_GPa": null, "shear_modulus_in_GPa": null, "Young's_modulus_in_GPa": null}, "structure": {"cell": {"a": 4.769, "c": 7.622}, "sites": [["Mg", "1a", 0, 0, 0], ["Mg", "2d", "1/3", "2/3", 0.3719], ["Bi", "2d", "1/3", "2/3", 0.7728]], "relaxed_in": "BLYP", "starting_structure": "a calculated one from the Materials Project"}, "notes_on_the_results": {"notes": ["Elastic constants in GPa (atoms relaxed under strains of about 2%, x along a and y in the plane of a and b): C₁₁ = 54.6, C₁₂ = 27.0, C₁₃ = 13.8, C₃₃ = 59.7, C₄₄ = 5.0, C₁₄ = −8.2.", "Hill's mean would give a bulk modulus of 30.9 GPa and a shear modulus of 6.3 GPa. Those may be far off, and don't count as results, since a strain in the proportions ε₁ = 0.3, ε₂ = −0.3, ε₄ = 1 costs too little to tell whether the crystal is mechanically stable."]}, "run_times": {"this_calculation": ["Our DFT code, BLYP relaxation in a fixed cell for the elastic constants, 4 runs (5 atoms, 1,764 k-points, 4 steps): 18 to 63 s each on 16 vCPUs, summing to 2.4 min."]}}